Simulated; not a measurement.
{"formula": "PbIF", "space_group": "P4/nmm", "property": "lattice thermal conductivity", "of": {"temperature_K": 600}, "method": {"name": "the phonons' Boltzmann equation with three-phonon, four-phonon and isotope scattering, and wave-like tunnelling between branches, on forces from r²SCAN+rVV10", "program": "The DFT code, phono3py 4.13 and FourPhonon 1.3, with our own scripts for the force constants", "known_error": "In our tests near 300 K, some in PBEsol, crystals that were too anharmonic for this method or had imaginary modes came out at 0.3 to 4 times the measured value."}, "notes": ["Wavevectors q are in the reciprocal axes of the conventional cell.", "The vibrations are calculated without spin–orbit coupling, which can shift them with such heavy atoms.", "The remaining notes are on the crystal's structure and ground state.", "Without spin–orbit coupling, the gap in r²SCAN+rVV10 of a halide of Tl or Pb is typically about 10% too narrow.", "With spin–orbit coupling a gap in r²SCAN+rVV10 is usually too narrow, so it needn't be nearer the real one than the gap without."], "caution": "Some of these results are doubtful; see the notes after them.", "structure": {"origin_choice": 2, "cell": {"a": 4.21, "c": 8.906}, "sites": [["Pb", "2c", 0.25, 0.25, 0.1607], ["I", "2c", 0.25, 0.25, 0.6654], ["F", "2a", 0.75, 0.25, 0]], "relaxed_in": "r²SCAN+rVV10", "starting_structure": "a measured one from the Crystallography Open Database"}, "values": {"conductivity_W_per_m_K": null}, "ground_state": {"method": "r²SCAN+rVV10", "program": "dft", "energy_above_hull_meV_per_atom": 0, "magnetic_order": "none"}, "notes_on_the_results": {"notes": ["The conductivity isn't settled, since in displacements as large as thermal motion's at 600 K the cubic forces are 33.0% of the harmonic ones, and we trust force constants of the lattice at rest only up to 30%. The fitted force constants give no imaginary phonon.", "Its phonons' widths are on average 23.7% of their frequencies, counting none as over 100%, where we trust this perturbation theory only up to 8%. Without four-phonon scattering, whose calculated rates are unsure once they are so high, the mean width would be 13.9%. Much of the heat would pass by tunnelling between modes, which this method overestimates in a crystal of weakly bound layers, chains or molecules. The solution itself came to 0.44 W/(m K), as a mean over directions. That and the figures below may be far off, and count as no values. In our tests, crystals that were too anharmonic mostly came out at 0.4 to 0.9 times their measured conductivities, but CuI at 4 times. The force constants were fitted to the forces in 108 randomly displaced supercells, with Born charges found by perturbation theory with r²SCAN.", "By direction, the solution came to 0.54 W/(m K) in the plane of a and b, and 0.23 along c. The lowest isn't settled, since much of it is tunnelling between modes, which this method overestimates across weakly bound layers or chains.", "The heat capacity is 1.56 MJ/(m³ K). In displacements as large as classical thermal motion's, the cubic forces are 33% of the harmonic ones. The strongest bonds set that figure, which says little of a loosely held atom. Over all the modes, most of which carry little heat, the phonons' widths are on average 23.7% of their frequencies, and would be 13.9% without four-phonon scattering. Four-phonon collisions make 28% of the scattering of those that carry the heat.", "Half of the heat is carried by phonons below 26 cm⁻¹, and nine tenths below 88, in a spectrum that reaches 332 and whose widest gap runs from 111 to 146. Half is carried by free paths of over 4.4 nm, in modes that hold 1.2% of the heat capacity. Half is carried by phonons that are faster than 1.3 km/s, and half by those that live longer than 3.2 ps. These medians follow whichever modes still carry the heat, so more scattering can raise them.", "By frequency, in steps of 20 cm⁻¹ from zero, the shares of the heat are 41, 28, 8, 11, 4, 1, 0, 0, 1 and 2%, with 5% above 200. By branch, counted from the lowest at each wavevector, the first 6 carry 24, 20, 30, 2, 2 and 3%, and the other 12 together 20%.", "These are the 8 modes with the largest shares of the heat on this mesh of 2,023 wavevectors, each with its number of equivalent wavevectors, its frequency, speed and lifetime, and their joint share: branch 3 at q = (1/17, 0, 0), ×4, 14 cm⁻¹, 2.9 km/s, 21 ps, 5.6%; branch 3 at q = (1/17, 0, 1/7), ×8, 17 cm⁻¹, 2.5 km/s, 9.2 ps, 3.4%; branch 1 at q = (1/17, 0, 1/7), ×8, 7 cm⁻¹, 1.0 km/s, 49 ps, 3.2%; branch 3 at q = (0, 0, 1/7), ×2, 9 cm⁻¹, 1.6 km/s, 56 ps, 2.7%; branch 2 at q = (1/17, 1/17, 0), ×4, 11 cm⁻¹, 1.6 km/s, 30 ps, 2.2%; branch 1 at q = (1/17, 0, 0), ×4, 7 cm⁻¹, 1.4 km/s, 33 ps, 2.1%; branch 2 at q = (1/17, 0, 0), ×4, 8 cm⁻¹, 1.7 km/s, 20 ps, 2.0%; branch 3 at q = (1/17, 1/17, 1/7), ×8, 22 cm⁻¹, 2.5 km/s, 5.0 ps, 1.7%. The modes nearest Γ also stand for the longer waves that the mesh misses, so their shares, and those of the lowest frequencies, depend on the mesh. The four-phonon rates are sampled at random, so the lifetime and share of a mode that is scattered mostly that way can be far off.", "It would be 35% higher without four-phonon scattering, the same with one isotope of each element, and the same by relaxation times, which treat every collision as resisting the flow. Tunnelling between modes gives 35% of it, or 0.15 W/(m K), which is left out of the shares of the heat above. Our own correction for the longest sound waves, which phono3py's mesh samples poorly, gives 7% of the conductivity. In grains of 100 nm, whose walls scatter every phonon, it is 0.40 W/(m K), or 91% as much. That includes 0.15 W/(m K) of tunnelling, which was calculated again with the walls' scattering added to the modes' widths. Of the heat in those grains, tunnelling aside, half is carried below 30 cm⁻¹ and nine tenths below 97, and the lowest three branches carry 69%. Tunnelling isn't calculated again for the mean values without four-phonon scattering and with one isotope of each element, but is held at 0.15 W/(m K).", "By the fitted force constants, the lowest optical mode at Γ is 42 cm⁻¹, moving the atoms mostly perpendicular to c, with 94% of its kinetic energy on Pb; and the lowest mode of the waves that double the cell, at Z, is 14 cm⁻¹, moving the atoms mostly perpendicular to c, with 79% of its kinetic energy on Pb and 18% on I. Under 40 cm⁻¹ the fit can be off by tens of cm⁻¹, and can hide a weak instability. A mode can be low because its atoms are heavy, so these shares needn't show which atom is held most loosely.", "At 600 K its phonons are strongly damped. Heat then also shifts their frequencies, which is left out, and can change the value by a third or more.", "A separate calculation of its harmonic spectrum, by frozen waves, found no imaginary mode at its own wavevectors."]}, "run_times": {"this_property": ["Drawing of randomly displaced supercells: 1 s on 4 vCPUs (Intel Xeon).", "r²SCAN+rVV10 single point, 60 runs: from 11 s (18 atoms, 2×2×2 k-mesh) to 23 s (30 atoms, 6 k-points) on 4 vCPUs (AMD EPYC), summing to 15 min.", "r²SCAN+rVV10 single point, 52 runs (30 atoms): from 7 s (8 k-points) to 14 s (16 k-points) on 16 vCPUs (AMD EPYC), summing to 8.2 min.", "r²SCAN DFPT permittivity and Born charges with their ground state (6 atoms, 100 k-points, further k-points of its own for the field's response): 23 s on 4 vCPUs (AMD EPYC).", "phono3py and FourPhonon, phonon Boltzmann transport with three-phonon scattering and randomly sampled four-phonon processes, after a fit of force constants to given forces (6 atoms, 2,023 three-phonon q-points): 3.0 min on 16 vCPUs (Intel Xeon).", "Together these used 4.0 vCPU-hours."]}}